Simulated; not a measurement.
{"material": "amorphous Si₅₇H₄₃ at 2.143 g/cm³", "family": "covalent amorphous films", "design": {"base": "Si", "second": "H", "second_percent": 43, "third": null, "third_percent": 0, "fourth": null, "fourth_percent": 0, "packing": 103}, "nominal_atomic_percent": {"H": 43.0, "Si": 57.0}, "method": "One cell of this glass, which learned potentials quenched from the melt and DFT then relaxed. One cell's values scatter about the glass's. Springs hindered gas molecules from forming while it was hot, and where there is Si they also hinder any O from bonding to C or H. The density is an input. So fast a quench leaves far more dangling bonds than a real film has, and the composition may really crystallise or unmix. VASP then calculated the cells in r²SCAN+rVV10 at one k-point, without spin. A cell counts as relaxed if no force is over 0.15 eV/Å. A learned potential proposes how the ions follow a strain or a field, and directions in which it slides are pinned. That can leave one cell's modulus a fifth too high. The moduli are Voigt's averages, an upper bound. Neighbours are counted within 0.4 Å of the sum of their covalent radii but not across four-membered rings, and their means are over the atoms other than hydrogen. The mean bond length averages each kind of bond's median, and leaves out bonds to hydrogen. The formation energy is from the elements' crystals and molecules, whose runs had their own cutoff and k-meshes, with no correction. The electrons' responses are plain r²SCAN's. The spectrum is of independent electrons on a finer mesh, with the empty bands raised by HSE06's shift. The index is at 633 nm, from ε∞ in a finite field, with that spectrum's dispersion. A defect's absorption can pull a cell's index below √ε∞.", "check_against_measurements": {"summary": "Against measurements on deposited films, at their measured densities, this method's mean error, and its root-mean-square error in a change, were: Young's modulus 15% high and 31% (9 cases, and 4 with no value); index 31% high and 76% (10 cases, and 7 with no value); dielectric constant κ 4% low and 23% (13 cases, and 1 with no value). Over amorphous materials of all sorts, they were 1% high and 2% for 50 bond lengths, and 1% high and 13% for 53 coordination numbers. The index did no better than predicting no change. No formation energy or thermal conductivity was compared.", "properties": {"Young's modulus": {"bar": "missed, with an error in a change of 31%, against a bar of 22% and 143% for predicting no change", "least_change_taken_as_resolved": "37%"}, "dielectric constant κ": {"bar": "missed, with an error in a change of 23%, against a bar of 15% and 40% for predicting no change", "least_change_taken_as_resolved": "27%"}, "mean bond length": {"bar": "missed, with an error in a change of 2.7% among films, against a bar of 2% and 22% for predicting no change", "least_change_taken_as_resolved": "4%"}, "mean coordination number": {"bar": "missed, with an error in a change of 13% (15% among films), against a bar of 10% and 69% for predicting no change", "least_change_taken_as_resolved": "17%"}}, "failed": {"refractive index": "an error in a change of 76%, against a bar of 3.5% and 18% for predicting no change"}}, "atoms_in_the_cell": {"H": 62, "Si": 82}, "density_g_per_cm3": 2.143, "youngs_modulus_gpa": 82.031, "mean_coordination": 4.024, "mean_bond_length_angstrom": 2.31, "formation_energy_ev_per_atom": 0.216, "pressure_gpa": 7.119, "bulk_modulus_gpa": 63.103, "shear_modulus_gpa": 31.96, "hse06_gap_between_levels_at_gamma_ev": 1.001, "failures": ["It gave no response to a field. Its ε∞ was very uneven or far too large, as a level in the gap can make it, and is left out."], "structure_from_the_learned_potential": {"cubic_cell_side_angstrom": 12.238, "positions_angstrom": {"H": [[6.478, 6.418, 9.399], [6.017, 2.808, 5.142], [6.584, 11.958, 11.52], [11.318, 9.813, 4.595], [12.112, 9.979, 6.377], [5.567, 11.82, 8.03], [10.584, 2.036, 9.457], [6.912, 4.549, 2.08], [8.686, 11.838, 9.723], [7.271, 11.813, 1.317], [11.633, 7.641, 0.628], [1.397, 8.61, 1.062], [4.329, 0.424, 10.274], [9.59, 11.239, 1.344], [6.556, 1.787, 3.343], [8.036, 2.649, 2.87], [4.807, 12.227, 0.437], [7.187, 7.88, 12.202], [8.642, 11.725, 4.967], [8.748, 4.118, 4.111], [9.71, 9.712, 5.623], [6.881, 10.82, 9.49], [3.274, 10.877, 11.421], [4.05, 0.303, 6.015], [6.504, 8.701, 9.432], [12.039, 2.13, 4.242], [7.903, 6.384, 1.815], [2.929, 0.064, 2.899], [6.906, 5.675, 12.109], [0.849, 10.622, 11.253], [9.061, 1.891, 4.375], [6.595, 7.721, 4.91], [2.619, 0.121, 0.576], [0.294, 11.975, 0.678], [9.41, 7.123, 0.171], [5.404, 7.212, 1.62], [10.458, 9.069, 1.175], [4.564, 9.748, 8.198], [4.509, 8.187, 9.943], [8.142, 6.784, 10.762], [7.079, 8.172, 2.724], [5.294, 5.498, 2.569], [5.093, 10.152, 10.922], [5.501, 2.786, 9.725], [1.409, 10.968, 3.9], [9.061, 10.457, 7.96], [4.686, 2.907, 3.455], [4.832, 1.781, 7.982], [11.834, 10.024, 2.31], [10.381, 11.29, 6.137], [5.491, 9.696, 6.152], [1.551, 10.642, 1.82], [4.621, 0.697, 4.219], [1.382, 7.183, 10.434], [9.01, 0.705, 8.088], [3.558, 2.924, 10.016], [9.033, 12.096, 3.158], [6.175, 0.95, 9.875], [4.017, 10.565, 4.988], [7.07, 2.919, 11.093], [6.917, 10.052, 7.988], [2.481, 8.929, 11.555]], "Si": [[11.347, 4.074, 11.571], [10.128, 4.155, 1.404], [7.874, 9.155, 11.899], [9.347, 6.466, 1.493], [1.258, 0.753, 9.905], [2.038, 5.62, 0.729], [9.8, 9.32, 10.678], [8.215, 4.847, 5.292], [5.026, 4.692, 7.45], [2.975, 3.554, 7.553], [7.943, 1.379, 7.309], [7.112, 2.049, 0.045], [5.972, 4.275, 5.395], [11.867, 4.341, 5.486], [11.854, 5.341, 8.314], [9.416, 6.847, 5.455], [6.846, 10.12, 6.532], [7.416, 12.158, 5.658], [9.933, 0.906, 3.687], [3.168, 11.751, 10.241], [1.258, 1.776, 4.424], [9.786, 2.719, 10.515], [11.624, 6.527, 6.306], [8.454, 8.977, 5.351], [3.254, 2.788, 11.465], [9.214, 9.811, 1.412], [6.004, 4.146, 9.508], [8.991, 6.146, 9.736], [11.208, 0.099, 5.495], [2.471, 7.116, 7.605], [8.28, 4.035, 9.305], [10.611, 7.111, 3.303], [11.312, 4.899, 3.3], [4.096, 2.686, 2.119], [6.057, 0.546, 3.939], [7.859, 3.487, 1.676], [10.945, 3.417, 7.347], [11.574, 8.032, 11.43], [4.727, 7.019, 7.186], [8.746, 7.288, 7.734], [1.106, 4.439, 2.391], [2.832, 12.023, 6.671], [8.707, 3.532, 7.115], [1.897, 1.533, 7.847], [0.355, 1.202, 0.922], [1.206, 9.221, 10.882], [2.271, 7.643, 1.766], [2.305, 6.071, 10.747], [5.974, 0.953, 8.42], [2.461, 5.239, 4.113], [1.168, 11.826, 5.078], [5.619, 5.373, 11.436], [2.787, 11.435, 1.708], [6.571, 7.577, 8.469], [1.595, 8.993, 8.624], [1.54, 6.912, 5.489], [0.921, 2.503, 11.368], [4.885, 1.459, 0.368], [4.617, 10.098, 1.897], [11.921, 9.914, 7.842], [1.862, 3.642, 5.578], [1.848, 8.483, 3.878], [6.554, 11.143, 2.432], [7.851, 9.359, 3.167], [9.785, 9.222, 8.37], [9.238, 1.061, 12.069], [11.637, 11.968, 9.005], [9.893, 11.639, 10.561], [11.16, 6.032, 10.379], [4.311, 7.211, 11.035], [1.861, 5.158, 8.691], [3.289, 10.491, 8.313], [4.393, 8.057, 0.944], [3.97, 9.412, 4.051], [1.835, 2.256, 2.314], [10.521, 1.8, 1.635], [5.111, 7.571, 4.958], [4.037, 4.461, 0.637], [4.727, 5.557, 3.935], [11.91, 9.091, 3.453], [11.838, 1.35, 7.351], [6.481, 10.639, 10.887]]}}, "structure_relaxed_by_dft": {"cubic_cell_side_angstrom": 12.238, "positions_angstrom": {"H": [[6.426, 6.384, 9.396], [6.039, 2.794, 5.145], [6.571, 11.954, 11.515], [11.329, 9.807, 4.624], [12.162, 9.996, 6.366], [5.573, 11.835, 8.067], [10.579, 2.012, 9.434], [6.91, 4.472, 2.073], [8.655, 11.839, 9.679], [7.287, 11.851, 1.306], [11.6, 7.67, 0.641], [1.401, 8.67, 1.093], [4.327, 0.464, 10.201], [9.664, 11.259, 1.345], [6.567, 1.801, 3.352], [8.084, 2.562, 2.821], [4.787, 0.002, 0.408], [7.196, 7.884, 12.2], [8.631, 11.711, 5.009], [8.8, 4.142, 4.079], [9.691, 9.771, 5.566], [6.857, 10.801, 9.468], [3.314, 10.899, 11.405], [4.043, 0.322, 5.999], [6.499, 8.685, 9.456], [11.976, 2.141, 4.251], [7.98, 6.204, 2.067], [2.959, 0.066, 2.893], [6.925, 5.659, 12.13], [0.931, 10.608, 11.279], [9.074, 1.966, 4.405], [6.622, 7.704, 4.888], [2.609, 0.084, 0.537], [0.293, 11.935, 0.71], [9.3, 7.001, 0.235], [5.407, 7.194, 1.645], [10.417, 9.019, 1.231], [4.566, 9.74, 8.214], [4.497, 8.162, 9.921], [8.109, 6.757, 10.764], [7.089, 8.18, 2.645], [5.319, 5.447, 2.571], [5.09, 10.123, 10.952], [5.468, 2.794, 9.773], [1.376, 10.984, 3.875], [9.087, 10.478, 7.926], [4.621, 2.919, 3.456], [4.843, 1.8, 7.992], [11.848, 10.062, 2.318], [10.387, 11.231, 6.128], [5.478, 9.698, 6.186], [1.57, 10.623, 1.855], [4.613, 0.694, 4.226], [1.376, 7.181, 10.384], [9.032, 0.706, 8.067], [3.51, 2.973, 9.984], [8.919, 12.148, 3.173], [6.24, 0.982, 9.91], [4.082, 10.611, 4.948], [7.055, 2.954, 11.08], [6.955, 10.046, 8.002], [2.537, 8.875, 11.545]], "Si": [[11.376, 4.043, 11.557], [10.193, 4.073, 1.409], [7.883, 9.163, 11.892], [9.372, 6.421, 1.604], [1.263, 0.756, 9.891], [2.029, 5.677, 0.73], [9.808, 9.321, 10.669], [8.215, 4.847, 5.26], [5.016, 4.679, 7.445], [2.962, 3.54, 7.54], [7.943, 1.387, 7.316], [7.105, 2.041, 0.003], [5.973, 4.264, 5.389], [11.879, 4.423, 5.524], [11.848, 5.353, 8.318], [9.367, 6.855, 5.532], [6.849, 10.101, 6.54], [7.397, 12.151, 5.684], [9.873, 0.918, 3.71], [3.184, 11.764, 10.219], [1.202, 1.796, 4.442], [9.791, 2.72, 10.482], [11.626, 6.629, 6.349], [8.454, 8.99, 5.313], [3.261, 2.833, 11.446], [9.218, 9.848, 1.41], [5.989, 4.142, 9.516], [9.002, 6.127, 9.769], [11.178, 0.066, 5.473], [2.47, 7.103, 7.602], [8.262, 4.03, 9.283], [10.653, 7.147, 3.334], [11.306, 4.929, 3.319], [4.056, 2.712, 2.105], [6.056, 0.557, 3.949], [7.889, 3.441, 1.651], [10.954, 3.42, 7.347], [11.582, 8.042, 11.433], [4.729, 7.022, 7.149], [8.732, 7.273, 7.786], [1.081, 4.466, 2.36], [2.823, 12.017, 6.64], [8.709, 3.533, 7.091], [1.867, 1.523, 7.816], [0.346, 1.163, 0.943], [1.247, 9.192, 10.902], [2.288, 7.69, 1.771], [2.292, 6.071, 10.741], [5.982, 0.971, 8.458], [2.462, 5.256, 4.097], [1.15, 11.837, 5.054], [5.63, 5.38, 11.45], [2.791, 11.433, 1.703], [6.546, 7.561, 8.49], [1.597, 8.979, 8.633], [1.544, 6.922, 5.478], [0.938, 2.473, 11.4], [4.86, 1.475, 0.357], [4.642, 10.112, 1.855], [11.924, 9.883, 7.823], [1.85, 3.664, 5.558], [1.881, 8.518, 3.897], [6.571, 11.171, 2.422], [7.839, 9.369, 3.137], [9.783, 9.228, 8.361], [9.22, 1.061, 12.029], [11.647, 11.952, 8.999], [9.869, 11.643, 10.52], [11.172, 6.024, 10.405], [4.299, 7.207, 11.035], [1.857, 5.142, 8.685], [3.288, 10.493, 8.295], [4.415, 8.052, 0.951], [3.998, 9.445, 4.026], [1.792, 2.266, 2.333], [10.493, 1.732, 1.639], [5.136, 7.589, 4.92], [4.02, 4.499, 0.649], [4.735, 5.566, 3.927], [11.945, 9.126, 3.466], [11.8, 1.333, 7.319], [6.472, 10.634, 10.878]]}}, "run_times": ["melt and quenches on learned NEPs in LAMMPS, and an anneal on PET-MAD-S 1.6, 6 runs (144 to 145 atoms): 6,146 to 6,542 s each on 4 vCPUs (AMD EPYC).", "r²SCAN+rVV10 relaxation in VASP, 6 runs (144 to 145 atoms): 300 to 966 s each on 16 vCPUs (AMD EPYC, Intel Xeon).", "r²SCAN response to a field in VASP, with no result, 2 runs: 35 to 64 s each on 16 vCPUs (AMD EPYC, Intel Xeon).", "r²SCAN+rVV10 elastic constants in VASP, 6 runs (144 to 145 atoms): 503 to 1,052 s each on 16 vCPUs (AMD EPYC, Intel Xeon).", "HSE06 levels in VASP, 4 runs (144 atoms): 67 to 96 s each on 16 vCPUs (AMD EPYC).", "r²SCAN optical spectrum in VASP, 4 runs (144 atoms): 235 to 437 s each on 16 vCPUs (AMD EPYC, Intel Xeon).", "r²SCAN response to a field in VASP, 2 runs (144 atoms): 421 to 1,117 s each on 16 vCPUs (AMD EPYC, Intel Xeon).", "r²SCAN+rVV10 force constants in VASP, 2 runs (144 atoms): 391 to 628 s each on 16 vCPUs (AMD EPYC, Intel Xeon)."]}